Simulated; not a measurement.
{"material": "amorphous AlTaO₄ on GaAs", "family": "amorphous insulators on silicon, germanium and other cubic channels", "design": {"channel": "GaAs", "host": "Al", "guest": "Ta", "share": 0.5, "nitrogen": 0}, "what": "one cell of amorphous AlTaO₄", "formula": "Al18Ta18O72", "method": "Quenched from the melt with the learned potential PET-MAD, which also gave the vibrations, and relaxed with its cell in r²SCAN (our DFT code). The gap with vibrations is from one snapshot, so its difference from the gap at rest is noisy. A gap is at Γ. It passes over one filled level for every 20 anions, and up to as many empty ones that are spread over fewer than ten atoms. The optical permittivity is from r²SCAN in VASP.", "check_against_measurements": {"summary": "This method failed its check, against internal photoemission from one group on 12 channels and photoemission from seven groups on silicon. Between channels, a change in the insulator's conduction edge over the channel's valence edge was 0.68 eV off (root mean square), where 0.5 was allowed and predicting no change gives 0.70. A change of insulator was 0.69 eV off for electrons, against 0.64, and 0.87 for holes, against 0.92. Without silica, both were about twice as far off as predicting no change. Against internal photoemission, the conduction edges of insulators other than silica lay 0.5 eV too low on silicon, on average, and 0.5 eV too high on germanium. Barriers for holes were 0.7 eV too high on average, and Al₂O₃'s and HfO₂'s on silicon 0.9 to 2.3 eV too high. Nine of the alloy channels weren't compared, SiGe among them. The channel's gap, which the barrier for electrons subtracts, is unchecked, as are the density, the permittivity and the bonds.", "properties": {}}, "caveats": ["By our own rule, a cell is partly crystallised if its cations' strongest Bragg peak is over half a perfect crystal's. Glassy ones have 0.15 to 0.4 of it, and some lie between.", "The hybrid's gaps of these glasses can miss those of real films by about 2 eV either way. Silica's is 9.9 eV against a measured 8.9 (Afanas'ev and Stesmans, 2000)."], "quench_ps": 13.8, "partly_crystallised": false, "density_g_cm3": 5.211, "optical_permittivity_zz": 3.258, "gap_ev": {"r2scan": 4.03, "hse06": 5.15, "dielectric_dependent_pbe0": 6.466, "dielectric_dependent_pbe0_with_vibrations": 6.315}, "cations": {"Al": {"anions_around": 4.5, "median_bond_angstrom": 1.792}, "Ta": {"anions_around": 5.5, "median_bond_angstrom": 1.933}}, "largest_force_left_ev_angstrom": 0.057, "structure_from_learned_potential": {"lattice_angstrom": [[11.606, 0.0, 0.0], [0.0, 11.606, 0.0], [0.0, 0.0, 11.606]], "sites_fractional": [["Ta", 0.4204, 0.5085, 0.3074], ["O", 0.8433, 0.5702, 0.2818], ["O", 0.5708, 0.4711, 0.9513], ["Ta", 0.4348, 0.3722, 0.8942], ["Al", 0.7857, 0.7108, 0.304], ["Ta", 0.9389, 0.5222, 0.1651], ["O", 0.0425, 0.1613, 0.1892], ["Ta", 0.2141, 0.5111, 0.0556], ["Al", 0.6873, 0.0279, 0.2081], ["O", 0.304, 0.7535, 0.6035], ["Al", 0.3653, 0.8952, 0.5204], ["O", 0.9687, 0.1211, 0.4696], ["O", 0.3388, 0.2648, 0.8241], ["Al", 0.2295, 0.982, 0.3424], ["Al", 0.1493, 0.3668, 0.6054], ["Al", 0.5092, 0.0414, 0.349], ["Ta", 0.9386, 0.6291, 0.9359], ["O", 0.0962, 0.518, 0.2241], ["Al", 0.3028, 0.2205, 0.0731], ["O", 0.9843, 0.0785, 0.7565], ["O", 0.0161, 0.2255, 0.9512], ["O", 0.2425, 0.2456, 0.5975], ["O", 0.3702, 0.1936, 0.2082], ["Ta", 0.0763, 0.0884, 0.9007], ["O", 0.5082, 0.3922, 0.2467], ["O", 0.9035, 0.7997, 0.3369], ["Al", 0.3235, 0.2312, 0.3474], ["O", 0.3343, 0.0075, 0.6192], ["O", 0.018, 0.3006, 0.6436], ["O", 0.8151, 0.647, 0.8303], ["O", 0.8254, 0.0216, 0.2664], ["O", 0.6687, 0.0865, 0.8044], ["O", 0.5975, 0.924, 0.2826], ["O", 0.4441, 0.1854, 0.4232], ["Ta", 0.5688, 0.0578, 0.9389], ["O", 0.0281, 0.9823, 0.012], ["O", 0.5668, 0.7042, 0.7751], ["O", 0.5273, 0.3879, 0.748], ["O", 0.8178, 0.5074, 0.0248], ["Al", 0.3309, 0.9758, 0.0741], ["O", 0.5811, 0.0308, 0.4902], ["O", 0.4894, 0.1648, 0.6797], ["O", 0.1414, 0.4706, 0.4925], ["O", 0.9319, 0.3642, 0.1468], ["Ta", 0.2132, 0.7772, 0.8826], ["O", 0.4252, 0.3124, 0.0468], ["O", 0.7892, 0.9652, 0.4921], ["O", 0.2163, 0.6693, 0.0078], ["O", 0.0558, 0.314, 0.3597], ["Al", 0.0609, 0.1681, 0.3452], ["O", 0.5206, 0.9163, 0.8851], ["O", 0.9946, 0.8997, 0.5404], ["Al", 0.0429, 0.2777, 0.0932], ["O", 0.7264, 0.8054, 0.6498], ["O", 0.2543, 0.9011, 0.9641], ["Ta", 0.3177, 0.1474, 0.6979], ["O", 0.1025, 0.6715, 0.5784], ["O", 0.9326, 0.6824, 0.0846], ["O", 0.0524, 0.7143, 0.8661], ["O", 0.4274, 0.5748, 0.6321], ["O", 0.6598, 0.2961, 0.0979], ["O", 0.7481, 0.3335, 0.8398], ["Al", 0.5033, 0.7674, 0.8973], ["O", 0.5561, 0.2326, 0.8955], ["O", 0.5866, 0.1376, 0.2491], ["O", 0.3135, 0.5875, 0.4204], ["O", 0.2125, 0.8862, 0.4647], ["O", 0.4202, 0.089, 0.0123], ["Ta", 0.6455, 0.2383, 0.7478], ["Ta", 0.9129, 0.9497, 0.3835], ["Ta", 0.2503, 0.5869, 0.5675], ["Ta", 0.7047, 0.3967, 0.9853], ["O", 0.4889, 0.6566, 0.2695], ["O", 0.7884, 0.1972, 0.6534], ["Al", 0.522, 0.2601, 0.1739], ["Ta", 0.5474, 0.7773, 0.178], ["O", 0.6813, 0.5584, 0.6331], ["Al", 0.1446, 0.4286, 0.3462], ["O", 0.4986, 0.8276, 0.5717], ["Al", 0.097, 0.0267, 0.1443], ["O", 0.1881, 0.3363, 0.0826], ["O", 0.3829, 0.9596, 0.3789], ["O", 0.7081, 0.7543, 0.1839], ["Al", 0.7094, 0.6778, 0.7282], ["O", 0.5181, 0.4811, 0.4469], ["O", 0.6154, 0.3019, 0.5754], ["Al", 0.5398, 0.1709, 0.5344], ["O", 0.314, 0.4784, 0.9304], ["O", 0.2301, 0.9649, 0.1898], ["O", 0.539, 0.7134, 0.0289], ["O", 0.2102, 0.1334, 0.3731], ["O", 0.3643, 0.7406, 0.8223], ["O", 0.2078, 0.0892, 0.801], ["O", 0.6698, 0.0258, 0.0564], ["Ta", 0.6632, 0.8668, 0.5186], ["O", 0.2278, 0.4736, 0.6824], ["O", 0.4373, 0.8866, 0.1297], ["O", 0.6922, 0.7448, 0.4217], ["Ta", 0.9393, 0.1649, 0.6262], ["Ta", 0.1238, 0.8292, 0.5921], ["Al", 0.4428, 0.7227, 0.6782], ["O", 0.2921, 0.3801, 0.3406], ["O", 0.2013, 0.1119, 0.033], ["O", 0.3211, 0.5308, 0.1708], ["O", 0.0611, 0.9909, 0.3096], ["O", 0.1535, 0.8632, 0.7476], ["O", 0.0448, 0.5096, 0.9941], ["Ta", 0.5575, 0.4677, 0.5995]]}, "structure_after_r2scan": {"lattice_angstrom": [[11.575, 0.125, -0.184], [0.125, 11.61, 0.199], [-0.184, 0.199, 11.613]], "sites_fractional": [["Ta", 0.4166, 0.5059, 0.3084], ["O", 0.8452, 0.5681, 0.2842], ["O", 0.5748, 0.4664, 0.9505], ["Ta", 0.4374, 0.3704, 0.8933], ["Al", 0.79, 0.7098, 0.31], ["Ta", 0.9318, 0.525, 0.1627], ["O", 0.0409, 0.1661, 0.1825], ["Ta", 0.214, 0.5067, 0.0488], ["Al", 0.6815, 0.0216, 0.2174], ["O", 0.3022, 0.7496, 0.6043], ["Al", 0.3655, 0.8994, 0.5215], ["O", 0.9643, 0.1244, 0.4637], ["O", 0.3416, 0.267, 0.8206], ["Al", 0.2277, 0.9862, 0.3419], ["Al", 0.1469, 0.3668, 0.6016], ["Al", 0.5078, 0.0473, 0.357], ["Ta", 0.9432, 0.6382, 0.9326], ["O", 0.0947, 0.5142, 0.2124], ["Al", 0.3059, 0.2176, 0.0699], ["O", 0.9933, 0.0758, 0.7498], ["O", 0.0196, 0.2269, 0.9403], ["O", 0.2421, 0.2452, 0.5952], ["O", 0.3689, 0.1928, 0.2099], ["Ta", 0.0798, 0.0882, 0.8989], ["O", 0.5057, 0.3896, 0.2518], ["O", 0.9076, 0.7987, 0.339], ["Al", 0.3212, 0.2311, 0.3454], ["O", 0.3358, 0.0077, 0.6212], ["O", 0.0164, 0.301, 0.6374], ["O", 0.8214, 0.6464, 0.8217], ["O", 0.8252, 0.0235, 0.2623], ["O", 0.6747, 0.083, 0.8178], ["O", 0.5988, 0.9224, 0.3057], ["O", 0.4442, 0.1888, 0.4267], ["Ta", 0.5654, 0.0536, 0.9432], ["O", 0.0279, 0.9853, 0.0124], ["O", 0.5692, 0.7037, 0.7767], ["O", 0.5319, 0.3849, 0.7512], ["O", 0.8091, 0.5249, 0.0269], ["Al", 0.3267, 0.9789, 0.0776], ["O", 0.5812, 0.0328, 0.4995], ["O", 0.4919, 0.1622, 0.6865], ["O", 0.1385, 0.4721, 0.4864], ["O", 0.9245, 0.3671, 0.1252], ["Ta", 0.2167, 0.781, 0.8829], ["O", 0.4275, 0.31, 0.0475], ["O", 0.7874, 0.9589, 0.4827], ["O", 0.2157, 0.6661, 0.0032], ["O", 0.0488, 0.3185, 0.3509], ["Al", 0.0548, 0.1723, 0.34], ["O", 0.5168, 0.9161, 0.8842], ["O", 0.997, 0.9048, 0.5401], ["Al", 0.04, 0.2814, 0.0814], ["O", 0.7234, 0.8068, 0.6453], ["O", 0.2579, 0.9004, 0.9663], ["Ta", 0.3203, 0.1459, 0.6997], ["O", 0.1024, 0.6727, 0.5756], ["O", 0.9392, 0.6806, 0.0867], ["O", 0.0487, 0.7357, 0.8697], ["O", 0.4273, 0.5717, 0.6339], ["O", 0.6626, 0.3001, 0.1084], ["O", 0.7513, 0.3269, 0.8539], ["Al", 0.5053, 0.7666, 0.8958], ["O", 0.5564, 0.2277, 0.901], ["O", 0.5848, 0.1354, 0.2528], ["O", 0.3103, 0.588, 0.4169], ["O", 0.2133, 0.8897, 0.4643], ["O", 0.4171, 0.0895, 0.0129], ["Ta", 0.6514, 0.2351, 0.7581], ["Ta", 0.9139, 0.9489, 0.3822], ["Ta", 0.2493, 0.5852, 0.5639], ["Ta", 0.7127, 0.3977, 0.9946], ["O", 0.4886, 0.6516, 0.2688], ["O", 0.791, 0.1955, 0.6606], ["Al", 0.5242, 0.2625, 0.1767], ["Ta", 0.547, 0.7742, 0.1803], ["O", 0.6812, 0.5581, 0.6344], ["Al", 0.1408, 0.4291, 0.342], ["O", 0.4967, 0.8216, 0.5665], ["Al", 0.0931, 0.0282, 0.1461], ["O", 0.1873, 0.3337, 0.0746], ["O", 0.3816, 0.9679, 0.3818], ["O", 0.7087, 0.7619, 0.1894], ["Al", 0.7092, 0.6779, 0.7232], ["O", 0.5129, 0.477, 0.4508], ["O", 0.6158, 0.2999, 0.5828], ["Al", 0.5401, 0.1716, 0.5421], ["O", 0.3136, 0.4764, 0.9267], ["O", 0.228, 0.9615, 0.1923], ["O", 0.5353, 0.7141, 0.0331], ["O", 0.2065, 0.1369, 0.3701], ["O", 0.3661, 0.7392, 0.8225], ["O", 0.2151, 0.0897, 0.8056], ["O", 0.6613, 0.0138, 0.0667], ["Ta", 0.6597, 0.8643, 0.5077], ["O", 0.2271, 0.4694, 0.6786], ["O", 0.44, 0.8922, 0.1388], ["O", 0.697, 0.7352, 0.4246], ["Ta", 0.9397, 0.166, 0.621], ["Ta", 0.1281, 0.8292, 0.5909], ["Al", 0.4427, 0.7187, 0.6777], ["O", 0.2886, 0.3799, 0.3399], ["O", 0.2039, 0.1089, 0.0344], ["O", 0.3203, 0.5272, 0.1661], ["O", 0.0597, 0.9943, 0.3076], ["O", 0.1607, 0.8669, 0.7436], ["O", 0.0442, 0.511, 0.9761], ["Ta", 0.5595, 0.4661, 0.6028]]}, "run_times": ["r²SCAN and HSE06 on the channel's crystal in our DFT code (8 atoms): 46 s on 16 vCPUs (Intel Xeon).", "melt, quench and vibrations of the glass with PET-MAD, 6 runs (108 atoms): 1,697 to 1,790 s each on 4 vCPUs (AMD EPYC).", "r²SCAN relaxation of the glass in our DFT code, 6 runs (108 atoms): 125 to 575 s each on 16 vCPUs (AMD EPYC).", "levels of the glass in our DFT code, once with HSE06 and twice with dielectric-dependent PBE0, 6 runs (108 atoms): 189 to 618 s each on 16 vCPUs (AMD EPYC, Intel Xeon).", "melt and quench of the insulator on the channel with PET-MAD, 10 runs (238 atoms): 614 to 1,431 s each on 16 vCPUs (AMD EPYC, Intel Xeon).", "r²SCAN relaxation of the stack in our DFT code, 10 runs (238 atoms): 242 to 661 s each on 16 vCPUs (AMD EPYC, Intel Xeon)."]}